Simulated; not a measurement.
{"material": "amorphous C₆₁H₃₉ at 1.629 g/cm³", "nominal_atomic_percent": {"C": 61.0, "H": 39.0}, "how_its_cells_were_made": "Learned potentials (NEPs) cooled 6 melts of about 138 atoms (starting temperature 4000 K) at 8.8 to 140 K/ps, at the stated density. Of several coolings of each, the amorphous one of lowest energy was annealed by the learned potential PET-MAD. The amorphous ones were 6 from NEP89. VASP, in r²SCAN+rVV10 without spin, then relaxed each glass's atoms at 0 K. Springs hindered gas molecules from forming while it was hot. The density is an input. So fast a quench leaves far more dangling bonds than a real film has, and the composition may really crystallise or unmix.", "remarks": ["Some of these results are doubtful; see the notes after them."], "cell": "Number 5 of 5. One cell's values scatter about the glass's.", "atoms_in_the_cell": {"C": 84, "H": 54}, "structure": {"method": "A learned potential's quench, last relaxed in r²SCAN+rVV10 by our DFT code.", "cubic_cell_side_angstrom": 10.272, "positions_angstrom": {"C": [[8.53, 4.3, 8.61], [1.17, 1.5, 9.09], [6.23, 2.6, 5.44], [5.95, 7.04, 2.85], [10.21, 7.97, 8.31], [8.32, 9.33, 7.33], [5.96, 9.36, 7.69], [6.7, 10.25, 1.96], [6.89, 1.43, 5.01], [6.07, 6.54, 0.34], [1.75, 7.31, 2.13], [2.93, 0.49, 7.51], [2.22, 8.82, 8.94], [3.45, 5.68, 0.28], [2.44, 7.81, 10.06], [1.56, 1.1, 7.81], [8.7, 5.3, 7.71], [2.95, 8.03, 5.97], [0.73, 1.26, 6.68], [1.58, 0.71, 2.3], [4.9, 4.95, 6.56], [8.32, 7.07, 9.41], [3.13, 6.99, 2.4], [4.63, 8.98, 7.47], [1.72, 4.06, 6.88], [0.81, 4.24, 3.16], [3.96, 6.37, 1.45], [7.36, 7.18, 2.75], [5.07, 7.35, 3.96], [2.65, 6.38, 9.68], [0.57, 7.79, 5.64], [9.63, 2.63, 0.05], [8.18, 6.74, 7.94], [7.56, 0.82, 1.31], [9.07, 7.9, 7.36], [2.29, 4.45, 8.23], [7.74, 3.99, 9.73], [6.84, 8.2, 5.64], [6.56, 10.08, 8.88], [9.36, 7.31, 1.62], [4.35, 8.3, 6.25], [6.9, 3.75, 5.78], [5.38, 6.58, 1.57], [6.98, 9.0, 6.79], [1.22, 8.37, 7.94], [3.16, 3.71, 8.99], [8.27, 1.33, 5.18], [8.01, 0.12, 8.43], [8.24, 7.78, 5.05], [9.69, 7.39, 2.96], [1.3, 7.5, 4.46], [9.38, 4.72, 6.44], [7.99, 7.1, 1.49], [9.42, 7.79, 5.91], [8.42, 7.45, 3.71], [9.97, 3.9, 2.18], [3.74, 4.24, 10.26], [10.05, 1.62, 9.53], [2.05, 5.77, 8.58], [3.48, 9.56, 8.35], [0.26, 3.73, 6.71], [10.19, 2.41, 6.41], [2.69, 7.58, 4.67], [2.65, 1.47, 2.54], [8.18, 2.92, 0.22], [0.23, 3.62, 0.76], [0.79, 7.36, 3.2], [3.08, 1.9, 3.9], [7.44, 6.88, 0.23], [3.67, 7.3, 3.69], [1.62, 8.15, 6.61], [9.14, 0.37, 9.47], [9.64, 7.57, 9.56], [1.35, 7.63, 0.83], [8.96, 2.4, 5.69], [6.34, 2.99, 1.89], [7.36, 2.22, 1.13], [6.17, 4.94, 6.11], [10.25, 7.55, 0.56], [5.45, 7.91, 5.27], [8.71, 0.08, 0.64], [5.32, 0.15, 2.43], [8.39, 3.79, 5.6], [0.65, 0.29, 3.38]], "H": [[3.33, 8.15, 0.32], [2.23, 1.99, 4.59], [0.19, 1.17, 3.84], [7.91, 1.04, 7.83], [9.14, 3.44, 8.35], [9.22, 4.69, 2.13], [3.36, 3.64, 0.84], [4.36, 4.03, 6.73], [9.74, 5.53, 5.81], [2.9, 0.19, 6.47], [4.38, 5.87, 6.79], [1.43, 6.32, 7.91], [1.27, 3.34, 3.52], [7.01, 9.22, 1.95], [8.95, 9.86, 6.62], [3.75, 1.17, 4.36], [5.15, 2.61, 5.44], [4.64, 10.1, 1.63], [1.36, 0.41, 1.28], [3.6, 2.86, 3.88], [5.31, 2.73, 1.63], [6.52, 9.41, 9.75], [5.06, 1.15, 2.72], [9.6, 0.19, 1.26], [6.02, 0.72, 9.15], [9.86, 9.86, 9.27], [3.27, 1.76, 1.7], [6.47, 4.06, 1.76], [1.24, 3.2, 0.84], [4.82, 4.03, 10.27], [1.94, 1.64, 9.84], [5.49, 6.33, 9.72], [10.12, 9.92, 3.03], [1.94, 4.9, 6.21], [1.58, 4.85, 2.69], [1.18, 10.02, 4.17], [0.85, 0.54, 5.89], [8.75, 0.38, 5.01], [6.32, 0.57, 4.69], [8.44, 9.31, 0.68], [6.45, 2.76, 2.96], [0.43, 4.8, 4.02], [0.31, 4.56, 0.22], [7.15, 6.82, 7.59], [3.69, 1.28, 7.54], [3.53, 2.76, 8.64], [5.1, 9.75, 3.27], [9.44, 3.01, 2.55], [6.76, 4.42, 9.89], [6.69, 5.87, 5.98], [8.53, 4.13, 4.55], [2.27, 3.2, 6.51], [1.74, 9.66, 9.46], [3.98, 9.96, 9.24]]}}, "density": {"method": "It's an input.", "g_per_cm3": 1.63}, "pressure": {"method": "The static pressure at that density, in r²SCAN+rVV10 by our DFT code.", "known_error": "It was within 1.5 GPa of VASP's in 19 films. It depends on the quench, and isn't a prediction of a deposited film's stress.", "gpa": 0.6}, "thermal_conductivity": {"method": "Calculated by the harmonic theory of Allen and Feldman, in r²SCAN+rVV10 without spin, by our plane-wave PAW DFT code. That relaxed the cell's atoms again at its volume, to 0.003 eV/Å, and found its force constants by perturbation theory, at 500 eV and the k-point (¼, ¼, ¼). They were interpolated to 4×4×4 wavevectors. The long-ranged forces of the Born charges are left out in this cell, where the filled and empty levels at that k-point, which may be a defect's, lie within 0.5 eV, and the levels there are smeared by 0.05 eV. A mode's diffusivity sums its couplings to the others by the heat flux, and we gave that sum's delta function a Gaussian's standard deviation of 2.5 meV, which is four spacings of the lower half of the modes. The modes have Bose–Einstein statistics, and the structure is frozen at every temperature. Anharmonicity, the long free paths of sound waves, any electrons' heat and a film's interfaces are left out.", "known_error": "It failed its check, and can read far too low. For 17 films of silicon nitride, silicon and carbon at room temperature, it gave a median 0.7 of the measured value, and 0.4 to 1.0 for eight in ten. It told them apart no better than one constant does. Hydrogenated silicon came out at a third of the measured value, and a bulk diamond-like carbon at under a tenth. Three carbon films read 0.8 to 1.5 at room temperature, and 0.4 to 0.9 at 100 K.", "at_300_k_w_per_m_k": 1.01, "along_x_y_and_z_at_300_k_w_per_m_k": [1.49, 0.441, 1.1], "by_temperature_w_per_m_k": {"100 K": 0.342, "150 K": 0.541, "200 K": 0.721, "250 K": 0.878, "300 K": 1.01, "400 K": 1.22, "500 K": 1.36, "600 K": 1.45}}, "notes_on_the_results": {"remarks": ["At this density 1 of the 6 melts ended with a large hole, or with no network that runs through the cell in all three directions, and is left out.", "The cells together hold free molecules, which a real film might lose: 1 C4H8, 1 CH4."]}, "run_times": ["r²SCAN+rVV10 relaxation, perturbation theory and Allen–Feldman sums in our DFT code (138 atoms): 814 s on 16 vCPUs (AMD EPYC)."]}